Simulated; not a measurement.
{"formula": "Ba3Ga5", "space_group": "Cmcm", "property": "relaxed structure and formation energy", "method": {"name": "r²SCAN", "program": "dft", "known_error": "On alloys and other crystals with few anions or none in our tests, it missed measured formation enthalpies by 0.05 eV per atom and volumes by 1.5% on average. Its competing phases and elements may have used any of our builds. Put on one zero, their energies agreed within 0.13 meV per atom in nine of ten, but about one magnetic run in fifty ended in another state."}, "notes": ["A learned potential took the relaxation's first steps, and DFT finished it. No distortion of lower symmetry was looked for, except any that an order of spins or orbitals brings, so the crystal may be unstable against one.", "The hull is built from a list of measured and predicted phases of these elements, in the same method. Most of those were relaxed by a learned potential and then loosely by DFT, which in a few left the potential's cell as it was.", "The states at the Fermi level are averaged over about 0.1 eV.", "A label such as Ba1 counts that element's sites, in the structure's order.", "The formation energy is relative to bcc Ba and α-Ga."], "caution": "Some of these results are doubtful; see the notes after them.", "structure": {"cell": {"a": 4.483, "b": 12.894, "c": 16.111}, "sites": [["Ba", "4c", 0, 0.1414, 0.25], ["Ba", "8f", 0, 0.4336, 0.0997], ["Ga", "4c", 0, 0.8419, 0.25], ["Ga", "8f", 0, 0.1659, 0.0381], ["Ga", "8f", 0, 0.2664, 0.6057]], "relaxed_in": "r²SCAN", "before_relaxation": {"source": "a guess, made by putting other elements into another crystal's structure, and relaxing or resizing it with learned potentials", "space_group": "Cmcm", "cell": {"a": 5.062, "b": 11.349, "c": 15.785}, "sites": [["Ba", "4c", 0, 0.0888, 0.25], ["Ba", "8f", 0, 0.3945, 0.1039], ["Ga", "4c", 0, 0.7872, 0.25], ["Ga", "8f", 0, 0.116, 0.0273], ["Ga", "8f", 0, 0.2969, 0.5978]]}}, "values": {"formation_energy_eV_per_atom": -0.524, "energy_above_hull_meV_per_atom": 31, "cohesive_energy_eV_per_atom": 3.06, "band_gap_eV": 0.0, "states_at_fermi_level_per_eV_per_atom": 0.44, "unenhanced_sommerfeld_coefficient_mJ_per_K2_per_mol_of_atoms": 1.05, "density_g_per_cm3": 5.42, "volume_Å3_per_atom": 29.11, "magnetic_order": "none", "dimensions_of_bonding": 3, "is_polar": false, "nearest_neighbours_Å": {"Ga–Ga": 2.64, "Ba–Ga": 3.41}, "neighbours": {"Ba1": "9 Ga (8 at 3.42 to 3.44 and 1 at 3.86 Å) and 4 Ba at 4.25 Å", "Ba2": "11 Ga at 3.41 to 3.95 Å and 3 Ba (1 at 3.64 and 2 at 4.25 Å)", "Ga1": "2 Ga at 2.71 Å (118° apart) and 7 Ba (2 at 3.42, 4 at 3.51 and 1 at 3.86 Å)", "Ga2": "3 Ga (2 at 2.64 and 1 at 2.66 Å) and 6 Ba at 3.41 to 3.87 Å [2 more Ga at 3.35 Å]", "Ga3": "4 Ga (2 at 2.64, 1 at 2.66 and 1 at 2.71 Å) and 6 Ba (4 at 3.42 to 3.44 and 2 at 3.87 to 3.95 Å)"}, "lowest_mixture_of_other_formulas": [{"formula": "BaGa2", "space_group": "P6/mmm", "share_of_atoms": 0.656, "formation_energy_eV_per_atom": -0.577, "structure_is_from": "the Materials Project"}, {"formula": "Ba5Ga6", "space_group": "P6_3/mcm", "share_of_atoms": 0.344, "formation_energy_eV_per_atom": -0.515, "structure_is_from": "the Materials Project"}], "energy_above_that_mixture_meV_per_atom": 31}, "notes_on_the_results": {"notes": ["The crystal's relaxation moved far from the starting structure.", "Another structure of this formula, one built by analogy with a form of Ba₃Al₅, in space group P6_3/mmc, lies 9 meV per atom above the crystal.", "No moments survive from a start with parallel spins."]}, "run_times": {"relaxation_and_ground_state": ["The learned potential PET-MAD, first guess at the structure, which DFT may not use (16 atoms): 11 s on 4 vCPUs (AMD EPYC).", "r²SCAN single point, 2 runs (16 atoms): 27 s (80 k-points, light settings) and 40 s (24 k-points, spin-polarised) on 4 vCPUs (Intel Xeon).", "r²SCAN single point, 2 runs (16 atoms): 6 s (80 k-points, spin-polarised, light settings) and 21 s (192 k-points) on 16 vCPUs.", "r²SCAN relaxation, 2 runs (16 atoms, 96 k-points): 20 s (2 steps) and 35 s (10 steps) on 16 vCPUs.", "r²SCAN single point with band energies (16 atoms, 108 k-points, bands at 118 k-points): 44 s on 16 vCPUs (Intel Xeon).", "Together these used 39 vCPU-minutes."]}}